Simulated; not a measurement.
{"formula": "Pd3Pb", "space_group": "Pm-3m", "property": "an error bar on a formation energy", "method": {"name": "BEEF-vdW's ensemble, starting from the crystal as relaxed in r²SCAN", "program": "VASP 6.6.1", "settings": {"compare": "elements"}, "run_in": "BEEF-vdW", "as_run": ["Energies in BEEF-vdW, by VASP. Each spread is one standard deviation over its ensemble of functionals, with the structures and densities held.", "The crystal was relaxed again in BEEF-vdW, without spin, as its ground state had no moments, and its volume grew by 6.4%."], "by_quantity": ["formation energy: BEEF-vdW, with its ensemble's spread"], "in_general": "The crystal, its elements and competing phases are relaxed in BEEF-vdW, a trained functional with an ensemble of variants (Wellendorff et al., 2012). Of our 124 nonmagnetic compounds, 65% had a measured enthalpy within one spread. BEEF-vdW's formation enthalpies were 0.18 eV per atom too shallow for insulators, 0.12 for carbides, nitrides and borides, and about right for intermetallics. The spread misses errors that all variants share, as in NiO. VASP gives the energies, their parts, forces and stresses, and ASE makes the ensemble's members from the parts. Our own scripts step the structures to their minima, take differences between phases, and work out the members' spread and shares."}, "notes": ["Energies in BEEF-vdW, by VASP. Each spread is one standard deviation over its ensemble of functionals, with the structures and densities held.", "It wasn't set against any competing phase."], "structure": {"cell": {"a": 4.071}, "sites": [["Pd", "3c", 0, 0.5, 0.5], ["Pb", "1a", 0, 0, 0]], "relaxed_in": "r²SCAN", "starting_structure": "a measured one from the Crystallography Open Database"}, "values": {"formation_energy_in_BEEF-vdW_in_eV_per_atom": -0.288, "spread_of_the_formation_energy_over_BEEF-vdW's_ensemble_in_eV_per_atom": 0.059}, "notes_on_the_results": {"notes": ["The crystal was relaxed again in BEEF-vdW, without spin, as its ground state had no moments, and its volume grew by 6.4%.", "Formation energy: −0.288 eV per atom, with a spread of 0.059, from fcc Pd (space group Fm-3m, ferromagnetic in BEEF-vdW, unlike the real metal) and fcc Pb (space group Fm-3m)."], "on_the_method": {"uncertainty_of_the_calculation": {"formation energy": "0.06 eV per atom"}}}, "run_times": {"this_calculation": ["VASP, BEEF-vdW single point (4 atoms, 5×5×5 k-mesh, light settings): 12 s on 16 vCPUs (AMD EPYC).", "The learned potential PET-OMat, finite-difference Hessian to precondition DFT's relaxation, 2 runs (4 atoms): 8 to 10 s each on 4 vCPUs (AMD EPYC).", "VASP, BEEF-vdW relaxation, 2 runs (4 atoms): 58 s (500 k-points, 4 steps) and 91 s (1,458 k-points, 3 steps) on 16 vCPUs.", "VASP, BEEF-vdW single point with its error ensemble, 3 runs: from 15 s (1 atom, 15×15×15 k-mesh) to 48 s (1 atom, 19×19×19 k-mesh, spin-polarised) on 16 vCPUs, summing to 95 s.", "Together these used 69 vCPU-minutes."]}}